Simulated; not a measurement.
{"formula": "PdCu8", "space_group": "I4/mmm", "property": "electric field gradients and quadrupole couplings", "method": {"name": "r²SCAN", "program": "our DFT code", "known_error": "In our tests on 74 crystals, 83 quadrupole couplings of various elements lay typically 10% from the measured ones, and within 25% four times in five, though small ones can be far off."}, "notes": ["The gradients are for atoms at rest. Vzz is the tensor's principal value of largest size. A coupling is the size of eQVzz/h, for the isotope's tabulated quadrupole moment Q (Stone, IAEA, INDC(NDS)-0833, 2021). A site's number counts its element's sites in the structure's order.", "The gradient at Pd is what is left of large parts that cancel. In our repeats of gradients over 0.3 × 10²¹ V/m² that passed our other checks, our DFT code's and VASP's sizes differed by over a quarter at 3 of 36 sites of Pd and 12 of 55 of Pt."], "caution": "Some of these results are doubtful; see the notes after them.", "values": {"sites": {"Pd": {"Vzz_1e21_V_per_m2": 0.54, "asymmetry": 0.0, "isotope": "105Pd", "quadrupole_coupling_size_MHz": 8.63, "highest_NQR_line_MHz": 2.59}, "Cu1": {"Vzz_1e21_V_per_m2": 1.54, "asymmetry": 0.21, "Vzz_axis": "at right angles to c", "isotope": "63Cu", "quadrupole_coupling_size_MHz": 8.17, "highest_NQR_line_MHz": 4.12}, "Cu2": {"Vzz_1e21_V_per_m2": -1.12, "asymmetry": 0.45, "Vzz_axis": "at right angles to c (along its bonds to Cu and Pd)", "isotope": "63Cu", "quadrupole_coupling_size_MHz": 5.96, "highest_NQR_line_MHz": 3.08}}}, "structure": {"cell": {"a": 7.673, "c": 3.625}, "sites": [["Pd", "2a", 0, 0, 0], ["Cu", "8h", 0.3292, 0.3292, 0], ["Cu", "8i", 0.3371, 0, 0]], "relaxed_in": "r²SCAN", "starting_structure": "a calculated one from the Alexandria database"}, "ground_state": {"method": "r²SCAN", "program": "our DFT code", "energy_above_hull_meV_per_atom": 0, "magnetic_order": "none"}, "notes_on_the_results": {"notes": ["By Löwdin's projections, Cu1's d orbitals hold 9.80 electrons, and dxy + dx²−y² − (dxz + dyz)/2 − dz² is 0.00, with z along the axis of Vzz; Cu2's d orbitals hold 9.80 electrons, and dxy + dx²−y² − (dxz + dyz)/2 − dz² is 0.00, with z along the axis of Vzz. These counts move charge from anions to cations, so they compare only between sites with like neighbours, and to about 0.03 electron. A positive imbalance makes Vzz more positive, but uneven p orbitals, which aren't counted, often outweigh it.", "At Pd, a coarser mesh of k-points may change the gradient by up to a quarter, or by 0.04 × 10²¹ V/m² where it is small."]}, "run_times": {"this_property": ["Our DFT code, r²SCAN single point with electric field gradients, 2 runs (9 atoms): 13 s (2,187 k-points) and 18 s (3,993 k-points) on 16 vCPUs (AMD EPYC).", "Our DFT code, r²SCAN single point (9 atoms, 1,029 k-points): 35 s on 4 vCPUs (AMD EPYC).", "Together these used 11 vCPU-minutes."]}}